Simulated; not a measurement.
{"formula": "NbV2MoTe8", "space_group": "Pmm2", "property": "a calculation that gave no result", "of": {"calculation": "a calculation of field gradients", "settings": {"element": "Nb", "spin_orbit": false}}, "method": {"name": "a calculation of field gradients, for the crystal as relaxed in r²SCAN+rVV10", "program": "dft"}, "notes": ["The remaining notes are on the crystal's structure and ground state.", "r²SCAN+rVV10 can give a metal moments that are too large, or that the real one lacks, and can choose the wrong order."], "caution": "The crystal's structure or ground state is in some doubt; see the notes after the results.", "structure": {"cell": {"a": 3.62, "b": 13.868, "c": 6.266}, "sites": [["Nb", "1a", 0, 0, 0], ["V", "1b", 0, 0.5, 0.3436], ["V", "1d", 0.5, 0.5, 0.8437], ["Mo", "1c", 0.5, 0, 0.5213], ["Te", "2g", 0, 0.1265, 0.3486], ["Te", "2g", 0, 0.3756, 0.0105], ["Te", "2h", 0.5, 0.1339, 0.8407], ["Te", "2h", 0.5, 0.3756, 0.51]], "relaxed_in": "r²SCAN+rVV10", "starting_structure": "a calculated one, made by putting other elements into a structure from the Materials Project or the Crystallography Open Database and relaxing it with the learned potential PET-OMat"}, "ground_state": {"method": "r²SCAN+rVV10", "program": "dft", "energy_above_hull_meV_per_atom": 76, "magnetic_order": "ferrimagnetic", "kind_of_order_is_decided_in_this_method": false}, "notes_on_the_results": {"notes": ["The electrons settled in another state when they were calculated again.", "The remaining notes are on the crystal's structure and ground state.", "The magnetic order is undecided, since the lowest states are too close to rank with confidence."]}, "run_times": {"this_calculation": ["r²SCAN+rVV10 single point with electric field gradients, 3 runs (12 atoms, 600 k-points, spin-polarised): 3.0 to 4.0 min each on 16 vCPUs (AMD EPYC), summing to 10 min."]}}